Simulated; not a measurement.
{"formula": "La2Pd3ZnAs4", "space_group": "P-4m2", "property": "Bader charges", "method": {"name": "r²SCAN, with Bader's analysis of the density", "program": "our DFT code", "known_error": "In our tests on over 100 crystals, our DFT code's and VASP's mean charges of an element differed by 0.01 e in the median, and by about 0.3 e at most, in perchlorates, where our DFT code's match a calculation with all the electrons."}, "notes": ["Sites are numbered by element in the order of the structure's list, and are given only where an element's atoms differ by 0.05 e or more.", "A Bader charge is not an oxidation state: in a salt it's usually smaller, and in an alloy it also counts how the atoms share the space.", "Our own script averages the atoms' charges, and gives any maximum of the density on a bond between two like atoms of a non-metal or metalloid to those atoms.", "Electrons between the atoms, as in an electride, count as an atom's unless the density has a maximum there."], "structure": {"cell": {"a": 4.457, "c": 10.008}, "sites": [["La", "2g", 0, 0.5, 0.2567], ["Pd", "1a", 0, 0, 0], ["Pd", "2g", 0, 0.5, 0.6176], ["Zn", "1b", 0.5, 0.5, 0], ["As", "1c", 0.5, 0.5, 0.5], ["As", "1d", 0, 0, 0.5], ["As", "2g", 0, 0.5, 0.8663]], "relaxed_in": "r²SCAN", "starting_structure": "a calculated one from the Alexandria database"}, "values": {"mean_charges_e": {"La": 1.63, "Pd": -0.48, "Zn": 0.36, "As": -0.55}, "charges_of_unlike_sites_e": {"As1": -0.34, "As2": -0.34, "As3": -0.76}, "mean_basin_volumes_Å3": {"La": 22.1, "Pd": 19.1, "Zn": 14.7, "As": 20.6}}, "ground_state": {"method": "r²SCAN", "program": "our DFT code", "energy_above_hull_meV_per_atom": 84, "magnetic_order": "none"}, "run_times": {"this_property": ["Our DFT code, r²SCAN single point with Bader charges (10 atoms, 432 k-points): 70 s on 4 vCPUs (Intel Xeon)."]}}